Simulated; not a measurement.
{"step": "CHNH* → CH* + NH*", "face": "CsCl-type RuSi(110)", "about": "Part of a network of reactions for the thermal atomic layer deposition of RuSi on itself. The slab was cut from the crystal at rev-vdW-DF2's lattice (a = 2.931 Å), and is 6.3 Å thick, with its lowest 50% of atoms held and Ru and Si outermost. In rev-vdW-DF2 it had the lowest surface energy of 8 endings of 5 low-index faces that aren't polar, each in its smallest cell, at chemical potentials midway between those of the film's equilibria with its two neighbouring solids. In rev-vdW-DF2's tests of this slab with Cl, CO and an adatom, a finer k-mesh than the energies' moved an energy of adsorption by up to 0.03 eV (1.5%), a wider cell (where the site was the same) by 0.02 eV (1.1%), and more held layers by 0.04 eV (2.2%), where the percentages are of those energies' mean size. The film is taken to be this form of the crystal, though it may grow in another, or be amorphous.", "method": "Plane-wave PAW DFT in our DFT code. rev-vdW-DF2 made the structures and vibrations, from starts that learned potentials proposed, and r²SCAN+rVV10, optB88-vdW and RPBE are single points on those structures. optB88-vdW is close kin to rev-vdW-DF2, so their agreement shows little, and RPBE has no dispersion, so it binds large fragments too weakly. A star marks what is adsorbed. Each fragment is alone in its cell on a clean face, where a film that grows is crowded and rough. Energies are electronic, with no zero-point energy unless they say so. The slab is Ru32Si32, with its lowest 32 atoms held, in a cell of 0.97 nm² by 22.5 Å, with a dipole correction. Its k-mesh is 2×2 shifted for structures and 3×3 for energies, which are extrapolated from a Gaussian smearing of 0.2 eV. Each energy had a search for lower electronic states. rev-vdW-DF2's also tested for a magnet, and the other methods have spin only where it found one. Wavenumbers are with the slab held still, so by the reduced mass the stretch of a bond to one of its atoms is too low, by up to about half where that atom is much the lighter. Reactants and products are each at their lowest found, and apart, from runs that aren't among those timed here. Atoms count as bonded within 1.22 times the sum of their covalent radii plus 0.1 Å, and hollows of different stacking aren't told apart.", "search": "The learned potential PET-MAD began 18 scans and 40 guesses with the bonds half made, and refined the lowest, which it also tried at 24 other places. Another learned potential climbed from 32 copies of the lowest tops. DFT tried 2 of the lowest paths, and a lower one may exist. Moves between sites and conformers are taken to be faster than the step. One calculator jumped between all these structures, which is the likely cause of any warning on its trajectory's energy.", "known_errors": ["Against 15 barriers of small molecules on Ru, Rh, Ir and NiAl, derived from measurements (three are those of functionals that match molecular beams, one of them RPBE), the mean absolute error was 0.41 eV (46% of the mean size) in rev-vdW-DF2, 0.50 (55%) in r²SCAN+rVV10, 0.35 (39%) in optB88-vdW and 0.16 (18%) in RPBE. On average rev-vdW-DF2 put the 7 from the gas 0.56 eV (77%) too low, the 5 splittings on the surface 0.29 eV (31%) too low and the 3 recombinations 0.28 eV (22%) too high. In rev-vdW-DF2, 29 differences between them of over 0.2 eV (0.87 on average) were 58% off, and 86% had the right sign. So rev-vdW-DF2 missed our pass mark (0.2 eV and 25%, with differences under 50% off and 85% right in sign). RPBE met it. Trends between faces are barely tested. No measured case had a halogen, a precursor or a large ligand, or was on Mo or a silicide.", "A random 162 steps were searched again on PET-MAD alone, about three times as hard and from another seed. In rev-vdW-DF2 its top was over 0.1 eV lower (about 14% of a typical barrier) in 24, and that much higher in 11. Only 10 of the lower ones were converged saddles that lead to the products, and those were at most 0.5 eV lower.", "As a test of the program alone, VASP made r²SCAN+rVV10 single points on the same structures for 1099 steps of smaller fragments without spin. Its barriers differed from our DFT code's by a mean 0.004 eV (0.6% of their mean size), and by at most 0.03."], "outcome": "The top is a saddle that was converged on DFT's forces, with a negative curvature along its mode. DFT relaxations from its two sides gave the structures before and after it. Those could stop at 0.05 eV/Å, so either may be a shelf and no true minimum.", "top_above_the_reactants_eV": {"rev-vdW-DF2": 1.21, "r²SCAN+rVV10": 1.13, "optB88-vdW": 1.21, "RPBE": 1.48, "range": "0.35 eV, 28% of their mean size (0.08 eV without RPBE)"}, "reaction_energy_eV": {"rev-vdW-DF2": -0.11, "r²SCAN+rVV10": -0.26, "optB88-vdW": -0.11, "RPBE": 0.25, "range": "0.51 eV, 279% of their mean size (0.15 eV without RPBE)", "signs": "differ, but only by RPBE's"}, "rates": {"about": "By transition-state theory, at kT/h over the highest in free energy of the top and the two sides, with no tunnelling, diffusion or count of equivalent paths. Where two fragments meet, a constant is per site, and is to be multiplied by both coverages. The adsorbate's atoms vibrate harmonically on a rigid slab, with imaginary modes and those under 50 cm⁻¹ raised to that, which understates the entropy of what is loosely bound.", "°C": [200, 300, 400], "forward": {"rev-vdW-DF2_zero_point_change_to_the_top_eV": -0.07, "rev-vdW-DF2_prefactor_over_the_top_at_300_°C_per_s": "3.0e+12", "log10_rate_constant_per_s": {"rev-vdW-DF2": [0.4, 2.5, 4.0], "r²SCAN+rVV10": [1.2, 3.2, 4.6], "optB88-vdW": [0.3, 2.4, 3.9], "RPBE": [-2.5, 0.1, 2.0], "range": [3.7, 3.1, 2.6], "range_without_RPBE": [0.9, 0.8, 0.7]}}, "backward": {"rev-vdW-DF2_zero_point_change_to_the_top_eV": -0.02, "rev-vdW-DF2_prefactor_over_the_top_at_300_°C_per_s": "1.1e+13", "log10_rate_constant_per_s": {"rev-vdW-DF2": [-0.8, 1.7, 3.4], "r²SCAN+rVV10": [-1.6, 1.0, 2.8], "optB88-vdW": [-0.9, 1.6, 3.3], "RPBE": [0.2, 2.5, 4.1], "range": [1.8, 1.5, 1.3], "range_without_RPBE": [0.8, 0.7, 0.6]}}}, "in_rev-vdW-DF2": {"apart": {"CHNH*": "C to 1 Ru; N to 1 Ru", "CH*": "C to 2 Ru and 1 Si", "NH*": "N to 2 Ru and 1 Si"}, "along_the_path": {"before": {"eV_against_the_top_on_the_structures_mesh": -0.97, "parting_C1–N3_Å": 1.39, "bonded": "C to 1 Ru and 1 Si; N to 1 Ru and 1 Si"}, "top": {"eV_against_the_top_on_the_structures_mesh": 0.0, "parting_C1–N3_Å": 1.92, "bonded": "C to 2 Ru and 1 Si; N to 1 Ru and 1 Si"}, "after": {"eV_against_the_top_on_the_structures_mesh": -1.44, "parting_C1–N3_Å": 2.9, "bonded": "C to 2 Ru and 1 Si; N to 2 Ru and 1 Si"}}, "at_the_top": {"bonds_to_the_slab_Å": {"C1–Si(s)": [1.84], "C1–Ru(s)": [2.06, 2.35], "N3–Si(s)": [1.78], "N3–Ru(s)": [2.09]}, "own_bonds_Å": {"C1–H2": 1.09, "N3–H4": 1.02}, "bader_charge_e": -1.76, "bader_charges_e": {"C1": -0.9, "H2": 0.08, "N3": -1.33, "H4": 0.39}, "work_function_eV": {"clean": 5.14, "with_it": 4.63}, "d_band_centre_of_the_bonded_atoms_when_clean_eV": -1.33, "largest_move_of_a_slab_atom_Å": 0.3, "wavenumbers_cm-1": "573i 227 444 489 521 577 635 764 904 935 3049 3394", "structure_Å": "C1 0.00 0.00 1.10; H2 -0.03 -0.30 2.15; N3 0.91 1.69 1.29; H4 1.38 1.83 2.19; Si(s) -1.35 0.56 -0.01; Ru(s) -0.13 -2.01 -0.11; Ru(s) 1.65 0.31 -0.10; Si(s) 0.45 2.89 0.07"}}, "run_times": ["a search for a fragment's poses with the learned potential PET-MAD (68 atoms): 164 s on 16 vCPUs (Intel Xeon).", "a search for a step's saddles with the learned potential PET-MAD (68 atoms): 213 s on 16 vCPUs (AMD EPYC).", "rev-vdW-DF2 search for a saddle and its ends in our DFT code, with the learned potential PET-MAD choosing the steps (68 atoms): 239 s on 16 vCPUs (AMD EPYC).", "rev-vdW-DF2 relaxation of a slab in our DFT code (64 atoms): 22 s on 16 vCPUs (AMD EPYC).", "rev-vdW-DF2 single point on a slab in our DFT code, with a search for lower electronic states, 3 runs (64 to 68 atoms): 13 to 676 s each on 16 vCPUs (AMD EPYC, Intel Xeon).", "r²SCAN+rVV10 single point on a slab in our DFT code, with a search for lower electronic states, 2 runs (64 to 68 atoms): 57 to 158 s each on 16 vCPUs (AMD EPYC, Intel Xeon).", "optB88-vdW single point on a slab in our DFT code, with a search for lower electronic states, 2 runs (64 to 68 atoms): 25 to 30 s each on 16 vCPUs (AMD EPYC).", "RPBE single point on a slab in our DFT code, with a search for lower electronic states, 2 runs (64 to 68 atoms): 15 to 27 s each on 16 vCPUs (AMD EPYC).", "searches for saddles and their ends with a learned potential, and not DFT (68 atoms): 4 s on one shared H100.", "rev-vdW-DF2 force constants of an adsorbate by finite differences in our DFT code (68 atoms): 201 s on 16 vCPUs (AMD EPYC)."]}